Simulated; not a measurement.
{"formula": "Cs2PbI4", "space_group": "C2/m", "property": "band gap", "method": {"name": "HSE06, without phonons or spin–orbit coupling, but for the values that name the coupling", "program": "dft", "known_error": "In our tests on ten halides of Tl or Pb, HSE06 without spin–orbit coupling missed the measured gap by 0.3 eV on average, either way."}, "notes": ["HSE06's band edges were sought on its k-mesh, at points where the ground state's bands lie at or near their edges, and where its own levels pointed to a narrower gap. So a place that symmetry doesn't fix is usually taken from those bands, and is only rough.", "The change that spin–orbit coupling makes to the gap is from HSE06 made self-consistent with it.", "If this is a halide perovskite, its gap with the coupling is far too narrow: in our tests by 0.5 eV with germanium, and in static cubic cells by 1.1 to 2.1 with tin and 1.5 with lead.", "Coordinates of k are in the reciprocal axes of the conventional cell."], "structure": {"cell": {"a": 14.594, "b": 4.865, "c": 10.219, "beta": 115.31}, "sites": [["Cs", "4i", 0.3429, 0, 0.3313], ["Pb", "2a", 0, 0, 0], ["I", "4i", 0.0642, 0, 0.3434], ["I", "4i", 0.3416, 0, 0.9491]], "relaxed_in": "r²SCAN+rVV10", "starting_structure": "a calculated one from the Alexandria database"}, "values": {"band_gap_eV": 3.15, "gap_type": "indirect", "valence_top_at": "near k = (0.05, 0.31, −0.24)", "conduction_bottom_at": "zone-boundary point k = (1, 0, 0)", "least_direct_gap_eV": 3.34, "least_direct_gap_at": "zone-boundary point k = (1, 0, −0.5)", "band_gap_with_spin_orbit_eV": 2.5, "least_direct_gap_with_spin_orbit_eV": 2.67}, "ground_state": {"method": "r²SCAN+rVV10", "program": "dft", "energy_above_hull_meV_per_atom": 20, "band_gap_eV": 2.77, "band_gap_with_spin_orbit_eV": 2.15, "magnetic_order": "none"}, "run_times": {"this_property": ["HSE06 single point with band energies, 2 runs (7 atoms): 13 s (16 k-points, bands at 3 k-points) and 51 s (30 k-points, bands at 6 k-points) on 16 vCPUs (Intel Xeon).", "HSE06+SOC single point with band energies (7 atoms, 16 k-points, bands at 3 k-points): 2.2 min on 16 vCPUs (Intel Xeon).", "Together these used 52 vCPU-minutes."]}}